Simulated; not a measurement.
{"formula": "Lu2MgS4", "space_group": "Fd-3m", "property": "refractive index and optical absorption", "method": {"name": "r²SCAN by independent particles, moved to HSE06's gap, without excitons, local fields, phonons or spin–orbit coupling", "program": "dft", "known_error": "In our tests on 54 crystals with direct gaps over 1.2 eV, it missed the refractive index measured below the gap by 3% on average, while Abbe numbers were about a quarter too high, and absorption near the edge was often only half the measured."}, "notes": ["The onsets share the error of HSE06's gap. In our tests on 150 semiconductors to which it gave 1 to 4 eV, HSE06 missed the measured gap by 0.3 eV on average, and was up to about 1 eV too narrow in ionic ones.", "The remaining notes are on the crystal's structure and ground state.", "The gap in r²SCAN is typically 20 to 30% too narrow, by our tests."], "caution": "The crystal's structure or ground state is in some doubt; see the notes after the results.", "structure": {"origin_choice": 2, "cell": {"a": 10.95}, "sites": [["Lu", "16c", 0, 0, 0], ["Mg", "8b", 0.375, 0.375, 0.375], ["S", "32e", 0.2443, 0.2443, 0.2443]], "relaxed_in": "r²SCAN", "starting_structure": "a measured one from the Crystallography Open Database"}, "values": {"refractive_index_at_long_wavelengths": 2.26, "electronic_permittivity": 5.12, "refractive_index_at_589_nm": 2.37, "abbe_number": 17, "onset_of_direct_absorption_at_1_per_μm_eV": 3.7, "onset_above_band_gap_eV": 0.82, "onset_of_direct_absorption_at_10_per_μm_eV": 4.1, "direct_absorption_at_589_nm_per_μm": 0, "efficiency_of_an_ideal_solar_cell_0.5_μm_thick_by_direct_absorption_percent": 0.9}, "ground_state": {"method": "r²SCAN", "program": "dft", "energy_above_hull_meV_per_atom": 0, "magnetic_order": "none"}, "notes_on_the_results": {"notes": ["Every transition is moved up by 0.55 eV, which makes the least direct gap 2.88 eV, as in HSE06. That is also its band gap.", "The transition across r²SCAN's least direct gap, at Γ, is weak: its Kane energy 2|p|²/m is 0.02 eV, as a mean over polarisations. That is summed over the 3 transitions within about 0.03 eV of the lowest. The first transition at that point whose mean Kane energy is 1 eV or more lies 1.17 eV higher.", "Direct absorption that is under 1 per μm, but can still matter in a thick piece, begins at the least direct gap of 2.88 eV.", "Up to 10 eV, the mean ε₂, smoothed, has peaks of 7.3 at 4.9 eV and 8.6 at 8.0 eV.", "Sunlight (AM1.5G) offers 2.6 mA/cm² above the band gap of 2.88 eV, of which a film 500 nm thick on a mirror, with no reflection at its front, absorbs 0.4. With only the radiative loss of a perfect absorber with that gap, a film's efficiency would be 0.9%.", "The remaining notes are on the crystal's structure and ground state.", "Learned potentials relaxed some other structures of this formula and put them higher, and DFT didn't calculate them, so one may still be lower."]}, "run_times": {"this_property": ["HSE06 single point with band energies (14 atoms, 3×3×3 k-mesh, bands at 2 k-points): 19 s on 16 vCPUs (AMD EPYC).", "r²SCAN single point with independent-particle optics, 2 runs (14 atoms, 4×4×4 k-mesh): 11 s (1 k-point for the optics, 45 empty bands) and 2.9 min (81 empty bands) on 4 vCPUs (AMD EPYC).", "Together these used 17 vCPU-minutes."]}}